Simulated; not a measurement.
{"formula": "Mo3C2", "space_group": "R-3c", "property": "Bader charges", "method": {"name": "r²SCAN, with Bader's analysis of the density", "program": "our DFT code", "known_error": "In our tests on over 100 crystals, our DFT code's and VASP's mean charges of an element differed by 0.01 e in the median, and by about 0.3 e at most, in perchlorates, where our DFT code's match a calculation with all the electrons."}, "notes": ["A Bader charge is not an oxidation state: in a salt it's usually smaller, and in an alloy it also counts how the atoms share the space.", "Our own script averages the atoms' charges, and gives any maximum of the density on a bond between two like atoms of a non-metal or metalloid to those atoms.", "Electrons between the atoms, as in an electride, count as an atom's unless the density has a maximum there."], "structure": {"cell": {"a": 5.161, "c": 15.201}, "sites": [["Mo", "18e", 0.3226, 0, 0.25], ["C", "12c", 0, 0, 0.1595]], "relaxed_in": "r²SCAN", "starting_structure": "a calculated one from the Alexandria database"}, "values": {"mean_charges_e": {"Mo": 1.02, "C": -1.53}, "mean_basin_volumes_Å3": {"Mo": 13.3, "C": 9.3}}, "ground_state": {"method": "r²SCAN", "program": "our DFT code", "energy_above_hull_meV_per_atom": 75, "magnetic_order": "none"}, "run_times": {"this_property": ["Our DFT code, r²SCAN single point with Bader charges (10 atoms, 800 k-points): 29 s on 4 vCPUs (AMD EPYC)."]}}